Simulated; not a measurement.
{"formula": "Sc4Zn3Si", "space_group": "R-3m", "property": "orbital make-up of the electronic states", "method": {"name": "r²SCAN, with Löwdin's projections of the states", "program": "our DFT code", "known_error": "In our tests on 61 crystals, our DFT code and VASP agreed within 0.05 eV on a centre and 1 point on a share nine times in ten, but another choice of orbitals often changes a share by 10 to 60% of itself, and typically moves a centre by 0.1 eV, or by 0.3 for an early metal's d and 0.7 for a metal's p."}, "notes": ["Our DFT code projects the states on free atoms' orbitals, made orthogonal by Löwdin's method, and our own script averages over energy, so counts and shares are approximate.", "A shell's centre is the mean energy of the middle 80% of its filled states, over all its element's atoms, and its marks are the means around their 10% and 90% points. Its count includes its share of the bonds, so a formally empty shell has one too.", "In our tests against measurement (in arXiv:1505.05245 and arXiv:2007.11150), r²SCAN put the d states of Zn and Cd 1.6 to 3.2 eV too high.", "Energies are from the Fermi level, and states are counted down to −17 eV. A shell may have gaps between its marks, so its centre is a mean and needn't be a level. Weight in a distant band can pull a mark far out, and the centre too.", "Densities of states are of both spins, and are converged to about 5%, except beside narrow peaks and in dips. Those at the Fermi level are averaged over about 0.1 eV, so beside a steep edge they take in its tail.", "The rest of the states lies in shells that aren't named, such as most elements' outer s, or in no orbital, as between the atoms. Most metals' empty p shells aren't projected on, so their neighbours' counts and shares take in part of that weight.", "The d shell of Sc is wide enough to take in part of the neighbours' states, so its weight in the filled states and at the Fermi level can be too high."], "values": {"filled_shells": {"Sc 3d": {"electrons_per_atom": 2.1, "centre_eV": -1.77, "lower_mark_eV": -5.2, "upper_mark_eV": -0.2}, "Zn 3d": {"electrons_per_atom": 9.9, "centre_eV": -7.41, "lower_mark_eV": -7.6, "upper_mark_eV": -7.2}, "Si 3p": {"electrons_per_atom": 3.5, "centre_eV": -2.88, "lower_mark_eV": -5.1, "upper_mark_eV": -1.4}}, "states_at_the_fermi_level_per_eV_per_atom": 0.65, "mean_states_per_eV_per_atom_in_ranges_from_the_fermi_level": {"−1.5 to 0 eV": 0.57, "−0.3 to 0 eV": 0.65, "0 to 0.3 eV": 0.6, "0 to 1.5 eV": 0.82}, "shares_at_the_fermi_level_percent": {"Sc 3d": 83, "Zn 3d": 1, "Si 3p": 1, "the rest": 15}, "states_at_the_fermi_level_per_eV_per_atom_of_its_element": {"Sc 3d": 1.08, "Zn 3d": 0.019, "Si 3p": 0.055}}, "structure": {"cell": {"a": 4.674, "c": 22.975}, "sites": [["Sc", "6c", 0, 0, 0.1266], ["Sc", "6c", 0, 0, 0.3772], ["Zn", "3a", 0, 0, 0], ["Zn", "6c", 0, 0, 0.2564], ["Si", "3b", 0, 0, 0.5]], "relaxed_in": "r²SCAN", "starting_structure": "a calculated one from the Alexandria database"}, "ground_state": {"method": "r²SCAN", "program": "our DFT code", "energy_above_hull_meV_per_atom": 59, "magnetic_order": "none"}, "notes_on_the_results": {"notes": ["Within 1.5 eV of the Fermi level the density of states, per eV and atom and averaged over about 0.1 eV, is highest (1.32) at the upper end of that range. Within 1.5 eV of the Fermi level it is lowest (0.41) at the lower end of that range."]}, "run_times": {"this_property": ["Our DFT code, r²SCAN single point with density of states (8 atoms, 9×9×9 k-mesh, 17×17×17 k-mesh for the density of states): 23 s on 16 vCPUs (AMD EPYC)."]}}